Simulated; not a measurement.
{"formula": "Bi7O6F9", "space_group": "Aem2", "property": "relaxed structure and formation energy", "method": {"name": "r²SCAN", "program": "dft", "known_error": "On oxides and halides in our tests, it missed measured formation enthalpies by 0.07 eV per atom and volumes by 1% on average. Its competing phases and elements may have used any of our builds. Put on one zero, their energies agreed within 0.13 meV per atom in nine of ten, but about one magnetic run in fifty ended in another state."}, "notes": ["The values with spin–orbit coupling rest on a further run, with no atom moved. All the others leave it out. In our tests on four compounds of Pb, formation energies lay 0.12 eV per atom below measured enthalpies on average without the coupling, and 0.03 below with it.", "The hull is built from a list of measured and predicted phases of these elements, in the same method. Most of those were relaxed by a learned potential and then loosely by DFT, which in a few left the potential's cell as it was.", "Without spin–orbit coupling, which lowers free atoms of Tl, Pb, Bi and Po, the cohesive energy is too high.", "A label such as Bi1 counts that element's sites, in the structure's order.", "The formation energy is relative to rhombohedral Bi, O₂ molecules and F₂ molecules.", "The relaxed crystal is itself among the listed phases, one from the Materials Project.", "With spin–orbit coupling a gap in r²SCAN is usually too narrow, so it needn't be nearer the real one than the gap without."], "caution": "Some of these results are doubtful; see the notes after them.", "structure": {"cell": {"a": 5.861, "b": 41.15, "c": 5.728}, "sites": [["Bi", "4c", 0.2446, 0.25, 0], ["Bi", "8d", 0.1901, 0.1034, 0.0265], ["Bi", "8d", 0.2081, 0.1739, 0.5797], ["Bi", "8d", 0.2491, 0.029, 0.5906], ["O", "4a", 0, 0, 0.3299], ["O", "4b", 0.5, 0, 0.3025], ["O", "8d", 0.0031, 0.0764, 0.2787], ["O", "8d", 0.0159, 0.1484, 0.3124], ["F", "4c", 0.379, 0.25, 0.636], ["F", "8d", 0.0282, 0.2183, 0.2916], ["F", "8d", 0.3675, 0.1962, 0.9653], ["F", "8d", 0.3855, 0.1285, 0.6159], ["F", "8d", 0.4064, 0.0593, 0.9657]], "relaxed_in": "r²SCAN", "before_relaxation": {"source": "a calculated one from the Materials Project", "space_group": "Aem2", "cell": {"a": 5.837, "b": 41.648, "c": 5.853}, "sites": [["Bi", "4c", 0.2416, 0.25, 0], ["Bi", "8d", 0.1928, 0.1018, 0.0206], ["Bi", "8d", 0.2066, 0.173, 0.5944], ["Bi", "8d", 0.2475, 0.029, 0.5621], ["O", "4a", 0, 0, 0.3132], ["O", "4b", 0.5, 0, 0.2909], ["O", "8d", 0.0074, 0.0735, 0.2768], ["O", "8d", 0.0222, 0.1462, 0.3218], ["F", "4c", 0.3921, 0.25, 0.6443], ["F", "8d", 0.039, 0.2178, 0.2895], ["F", "8d", 0.3735, 0.1967, 0.9546], ["F", "8d", 0.418, 0.1313, 0.6649], ["F", "8d", 0.4517, 0.0644, 0.9044]]}}, "values": {"formation_energy_eV_per_atom": -2.028, "energy_above_hull_meV_per_atom": 50, "cohesive_energy_eV_per_atom": 3.89, "band_gap_eV": 3.45, "gap_is_direct": false, "least_direct_gap_eV": 3.59, "density_g_per_cm3": 8.32, "volume_Å3_per_atom": 15.7, "magnetic_order": "none", "formation_energy_with_spin_orbit_eV_per_atom": -1.868, "band_gap_with_spin_orbit_eV": 2.79, "least_direct_gap_with_spin_orbit_eV": 2.97, "dimensions_of_bonding": 3, "is_polar": true, "nearest_neighbours_Å": {"Bi–O": 2.13, "Bi–F": 2.15}, "neighbours": {"Bi1": "8 F at 2.23 to 2.47 Å", "Bi2": "4 O (2 at 2.13, 1 at 2.53 and 1 at 2.67 Å) and 3 F (1 at 2.24, 1 at 2.74 and 1 at 2.81 Å)", "Bi3": "2 O at 2.15 and 2.17 Å and 5 F (1 at 2.15 and 4 at 2.57 to 2.73 Å)", "Bi4": "6 O (5 at 2.25 to 2.67 and 1 at 3.01 Å) and 2 F at 2.48 and 2.65 Å", "O1 and O2": "4 Bi at 2.25 to 2.51 Å", "O3": "4 Bi (2 at 2.13, 1 at 2.67 and 1 at 3.01 Å, the nearest two 117° apart)", "O4": "4 Bi (2 at 2.15 to 2.17 and 2 at 2.53 to 2.67 Å, the nearest two 121° apart)", "F1": "2 Bi at 2.23 and 2.34 Å (130° apart)", "F2": "4 Bi at 2.38 to 2.68 Å", "F3": "3 Bi (1 at 2.34, 1 at 2.57 and 1 at 2.73 Å)", "F4": "3 Bi (1 at 2.15, 1 at 2.74 and 1 at 2.81 Å)", "F5": "3 Bi (1 at 2.24, 1 at 2.48 and 1 at 2.65 Å)"}, "shortest_distances_of_other_pairs_Å": {"Bi–Bi": 3.63}, "lowest_mixture_of_other_formulas": [{"formula": "Bi7O5F11", "space_group": "C2", "share_of_atoms": 0.523, "formation_energy_eV_per_atom": -2.198, "structure_is_from": "the Materials Project"}, {"formula": "BiOF", "space_group": "Pbcm", "share_of_atoms": 0.477, "formation_energy_eV_per_atom": -1.946, "structure_is_by_analogy": true}], "energy_above_that_mixture_meV_per_atom": 50}, "notes_on_the_results": {"notes": ["DFT reaches this structure both by itself and after a learned potential has taken the relaxation's first steps. No distortion of lower symmetry was looked for, except any that an order of spins or orbitals brings, so the crystal may be unstable against one.", "The crystal's relaxation moved far from the starting structure.", "Through its 0 to 6 O and 2 to 8 F, each Bi shares edges with 6 to 10 Bi, and corners with 2 to 6 Bi.", "Another structure of this formula, one from the Materials Project in space group Aea2, lies 20 meV per atom below the crystal. That structure has a formation energy of −2.048 eV per atom and 14.8 Å³ per atom, and is listed with 88 atoms in its primitive cell. On its own mesh of k-points, that structure's gap is 3.8 eV in r²SCAN.", "The BiOF in the mixture lies 2 meV per atom below a measured form, which is in space group P4/nmm (COD 1008842).", "No moments survive from a start with parallel spins.", "The band gap is indirect, from a point near k = (0.5, 0, 0.4) to the zone-boundary point k = (0, 1, 0). The least direct gap lies at the zone-boundary point k = (0.5, 0, 0). Here k is in the reciprocal axes of the conventional cell.", "Its band edges weren't searched for again with spin–orbit coupling, so its gap with that may be too wide.", "Without spin–orbit coupling, a wide gap in r²SCAN of an oxide of Bi is typically within about 10% of the measured edge of absorption."]}, "run_times": {"relaxation_and_ground_state": ["The learned potential PET-MAD, first guess at the structure, which DFT may not use (44 atoms): 21 s on 4 vCPUs (Intel Xeon).", "r²SCAN single point, 3 runs (44 atoms, 20 k-points): from 52 s to 2.1 min (spin-polarised) on 4 vCPUs (Intel Xeon), summing to 4.4 min.", "r²SCAN relaxation, 2 runs (44 atoms, 20 k-points): 2.0 min (11 steps) and 2.2 min (7 steps) on 4 vCPUs (Intel Xeon).", "r²SCAN relaxation, 2 runs (44 atoms): 25 s (24 k-points, 9 steps) and 32 s (80 k-points, 2 steps) on 16 vCPUs (AMD EPYC).", "r²SCAN single point with band energies (44 atoms, 20 k-points, bands at 40 k-points): 33 s on 16 vCPUs (AMD EPYC).", "r²SCAN single point with band energies (44 atoms, 20 k-points, bands at 41 k-points): 2.7 min on 4 vCPUs (Intel Xeon 6975P-C).", "r²SCAN+SOC single point with band energies (44 atoms, 20 k-points, bands at 12 k-points): 5 s on one H100 GPU.", "Together these used 70 vCPU-minutes and 5 s of an H100."]}}